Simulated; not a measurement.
{"molecule": "BClI", "what": "The cross section and rate for the ionisation of chloroiodoboron by electrons, with its polarisability, in the gas", "formula": "BClI", "about": "Each species is calculated as one molecule in vacuum, in its lowest form found. Molecules are chosen to fill series, and some have never been made.", "series": ["The ions of MClI, in the gas", "The ions of BIX, in the gas", "The ions of BClX, in the gas", "The ions of BClₙI, in the gas", "The ions of BCl₂₋ₙIₙ, in the gas", "The ions of BClIₙ, in the gas"], "method": {"structure": "The lowest form found of the neutral, a doublet, from starts that the learned potential OrbMol-v2 proposed. It was relaxed in ωB97X-D3(BJ), in PySCF.", "cross_section": "The binary-encounter-Bethe (BEB) model of Kim and Rudd (Phys. Rev. A 50, 3954), a formula with no fitted constant, on the binding and kinetic energies of Hartree–Fock orbitals from PySCF 2.15.1. Those are in def2-TZVP. The level with the largest share (88%) of the orbital that ωB97X-D3(BJ)'s ion lacks is moved to ωB97M-V's vertical ionisation energy, as is any that lies above that, and the others keep Hartree–Fock's energies, which are often too deep. The rates depend strongly on those levels, so they're rougher than the peak. It's the total over all the ions that a collision gives, but leaves out excitation followed by autoionisation. Orbitals of like energies are listed together. Atoms beyond Ne have that basis uncontracted, and SBKJC core potentials, after Huo and Kim (Chem. Phys. Lett. 319, 576). Ionisation from those cores is left out.", "on_G₀W₀'s_levels": "The same sum, on ωB97X-D3(BJ)'s orbitals in that basis, with their binding energies from PySCF's G₀W₀ (density-fitted, by analytic continuation), and with no level moved. Each estimates a band of the photoelectron spectrum, without spin–orbit coupling, though beyond about 20 eV a real band often breaks up into satellites. Levels that DFT puts deeper than 40 eV only keep DFT's energies, and are marked so. A level's make-up is Löwdin's, in the free atoms' orbitals. Each spin has levels of its own, which only roughly stand for the ion's multiplets.", "dipole_and_polarisability": "ωB97M-V without its VV10 term, in PySCF, with all electrons in x2c-TZVPPall and diffuse functions. The polarisability is the electronic part alone, from the dipole in small static fields."}, "checks_against_measurements": ["On 13 measured peak cross sections of main-group molecules (etchants, CO2 and halides of Si, Ga, Ge and Sn), BEB on Hartree–Fock's levels is off by a mean of 1.54 Å² (20.6%), and it misses the limits that were set beforehand (20% in values, 50% in their differences, and 85% of those with the right sign). Its mean signed error is -9.8%, and its largest is 3.71 Å². Its differences between related molecules are 38% off, and 10 of the 11 that are clearly not zero have the right sign. On those 13, BEB on G₀W₀'s levels is off by 22.7%, and misses the limits too. On 7 more (alcohols, oxides of nitrogen and C2H2), which are too few to judge, the two are off by 12.5% and 20.6%, or 16.1% and 19.5% with a rough value for SiMe4.", "The rates, and the cross sections away from the peak, aren't checked.", "On 240 measured photoelectron bands up to 20 eV, of 50 small closed-shell molecules with no metal (matched in order), G₀W₀ is off by a mean of 0.24 eV (1.6%) and at most 1.0 eV, which passes the limit of 3% that was set beforehand. On 58 measured first bands of closed shells, many with heavy atoms, G₀W₀ is off by a mean of 0.15 eV (1.3%) and at most 0.5 eV, which passes the limit of 3% that was set beforehand. Radicals' aren't checked.", "On 16 measured polarisabilities (of hydrides, halides, three metallocenes and OsO4), ωB97M-V is off by a mean of 0.31 Å³ (3.6%), which passes the limit of 6% that was set beforehand, as do its trends. It had no case like this one, so this counts as unchecked."], "vertical_ionisation_energy_eV": {"ωB97M-V": 8.14, "PBE0-D3(BJ)": 8.33, "r²SCAN-D4": 8.34, "B2GP-PLYP-D3(BJ)": 8.18, "CCSD(T)": 8.16}, "Hartree–Fock_orbitals_[binding_eV,kinetic_eV,electrons]": [[9.3, 22.0, 1, "moved to the ionisation energy"], [10.6, 14.0, 1], [10.8, 13.5, 2], [11.0, 17.0, 1], [13.1, 20.8, 1], [14.1, 21.3, 3], [14.4, 21.5, 1], [14.8, 20.6, 1], [17.6, 25.7, 1], [18.5, 26.1, 1], [25.2, 11.6, 2], [31.2, 15.9, 2], [210.3, 297.0, 2]], "BEB_cross_section_Å²": {"10 eV": 0.256, "12 eV": 0.905, "15 eV": 2.34, "20 eV": 4.87, "30 eV": 7.89, "50 eV": 9.86, "70 eV": 9.94, "100 eV": 9.26, "200 eV": 6.89, "500 eV": 3.84, "1000 eV": 2.28}, "its_peak": {"eV": 60, "Å²": 10.0}, "BEB_rate_coefficient_for_Maxwellian_electrons_m³_per_s": {"kT = 2 eV": {"value": 4.8e-16, "with_the_methods'_highest_and_lowest_ionisation_energies": [4.4e-16, 4.8e-16]}, "kT = 3 eV": {"value": 3.2e-15, "with_the_methods'_highest_and_lowest_ionisation_energies": [3.1e-15, 3.2e-15]}, "kT = 5 eV": {"value": 1.8e-14, "with_the_methods'_highest_and_lowest_ionisation_energies": [1.8e-14, 1.8e-14]}, "kT = 10 eV": {"value": 8.3e-14, "with_the_methods'_highest_and_lowest_ionisation_energies": [8.2e-14, 8.3e-14]}}, "on_G₀W₀'s_levels": {"G₀W₀_levels_[binding_eV,kinetic_eV,electrons,make-up]": [[8.5, 24.1, 1, "34% B 2p, 27% I 5p"], [10.4, 14.8, 1, "87% I 5p"], [10.7, 14.2, 2, "86% I 5p"], [10.7, 16.1, 1, "78% I 5p"], [12.7, 21.2, 1, "55% Cl 3p, 27% I 5p"], [13.5, 21.3, 4, "64% Cl 3p"], [14.0, 20.4, 1, "43% Cl 3p, 32% I 5p"], [16.6, 26.1, 1, "58% Cl 3p"], [17.0, 26.5, 1, "52% Cl 3p, 22% B 2s"], [22.0, 11.7, 2, "76% I 5s"], [26.6, 16.1, 2, "75% Cl 3s"], [189.6, 296.5, 2, "100% B 1s", "DFT's"]], "BEB_cross_section_Å²": {"10 eV": 0.175, "12 eV": 0.883, "15 eV": 2.51, "20 eV": 5.2, "30 eV": 8.47, "50 eV": 10.5, "70 eV": 10.6, "100 eV": 9.83, "200 eV": 7.28, "500 eV": 4.05, "1000 eV": 2.4}, "its_peak": {"eV": 60, "Å²": 10.7}, "BEB_rate_coefficient_for_Maxwellian_electrons_m³_per_s": {"kT = 2 eV": 4.6e-16, "kT = 3 eV": 3.3e-15, "kT = 5 eV": 1.9e-14, "kT = 10 eV": 8.8e-14}, "agreement": "Its first level, at 8.51 eV, is 4% above ωB97M-V's vertical ionisation energy without its spin–orbit shift. Its peak is 7% above that on Hartree–Fock's levels, and its rate at kT = 3 eV is 2% above theirs."}, "in_ωB97M-V": {"dipole_moment_D": 0.41, "mean_polarisability_Å³": 9.84}, "atoms_in_ωB97X-D3(BJ)_Å": "B 0.000 0.000 0.000; Cl 0.725 0.441 -1.490; I 0.820 -1.286 1.435", "run_times": ["ωB97X-D3(BJ) relaxations of a neutral species, with its vibrations, and its single points in four functionals and with spin–orbit coupling, and its ions at that structure, its Hartree–Fock orbitals and its dipole in small fields, in PySCF (3 atoms): 206 s on 4 vCPUs (AMD EPYC).", "ωB97X-D3(BJ) single points of a neutral and its cation, with the neutral's Hartree–Fock orbitals and G0W0 levels, in PySCF (3 atoms): 28 s on 4 vCPUs (AMD EPYC)."]}